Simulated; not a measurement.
{"formula": "Gd2Be2GeO7", "space_group": "P-42_1m", "property": "refractive index and optical absorption", "method": {"name": "r²SCAN by independent particles, moved to HSE06's gap, without excitons, local fields, phonons or spin–orbit coupling", "program": "dft", "known_error": "We have no test on magnets, and in our tests on 54 other crystals with direct gaps over 1.2 eV, it missed the refractive index measured below the gap by 3% on average."}, "notes": ["In a magnet one shift for all transitions is crude, and those within an ion's own shell, which colour many such crystals, are missing. r²SCAN misplaces the f levels of Gd, so the transitions from or to them are unreliable.", "The onsets share the error of HSE06's gap. In our tests on 19 crystals other than halides to which it gave over 6 eV, HSE06 missed the measured gap, mostly an edge of absorption, by 0.65 eV on average, and was usually too narrow.", "The remaining notes are on the crystal's structure and ground state.", "The gap in r²SCAN is typically 20 to 30% too narrow, by our tests.", "r²SCAN can choose the wrong magnetic order, or give one to a crystal that really has none."], "caution": "The crystal's structure or ground state is in some doubt; see the notes after the results.", "values": {"refractive_index_at_long_wavelengths": 1.85, "electronic_permittivity": 3.43, "refractive_index_at_589_nm": 1.87, "refractive_index_at_589_nm_by_polarisation": {"across c": 1.88, "along c": 1.85}, "birefringence_at_long_wavelengths": 0.031, "birefringence_at_589_nm": 0.034, "abbe_number": 57, "onset_of_direct_absorption_at_1_per_μm_eV": 6.41, "onset_above_band_gap_eV": 0.09, "onset_of_direct_absorption_at_10_per_μm_eV": 6.54, "direct_absorption_at_589_nm_per_μm": 0, "efficiency_of_an_ideal_solar_cell_0.5_μm_thick_by_direct_absorption_percent": 0.0}, "structure": {"cell": {"a": 7.464, "c": 4.826}, "sites": [["Gd", "4e", 0.1588, 0.6588, 0.4957], ["Be", "4e", 0.3653, 0.8653, 0.0451], ["Ge", "2a", 0, 0, 0], ["O", "2c", 0, 0.5, 0.8203], ["O", "4e", 0.3577, 0.8577, 0.7181], ["O", "8f", 0.08, 0.1719, 0.7889]], "relaxed_in": "r²SCAN", "starting_structure": "a measured one from the Crystallography Open Database"}, "ground_state": {"method": "r²SCAN", "program": "dft", "energy_above_hull_meV_per_atom": 0, "magnetic_order": "antiferromagnetic", "kind_of_order_is_decided_in_this_method": false}, "notes_on_the_results": {"notes": ["Every transition is moved up by 1.39 eV, which makes the least direct gap 6.33 eV, as in HSE06. That is also its band gap, to within 0.02 eV.", "The transition across r²SCAN's least direct gap, at R, is forbidden or nearly so: its Kane energy 2|p|²/m is under 0.01 eV. The first transition at that point whose mean Kane energy is 1 eV or more lies 1.75 eV higher.", "The polarisations' onsets lie close together: their spread, from where one reaches 1 per μm to where all do, is 0.03 eV.", "Up to 13 eV, the mean ε₂, smoothed, has a peak of 5.2 at 10.3 eV.", "The remaining notes are on the crystal's structure and ground state.", "The magnetic order is undecided, since the lowest states are too close to rank with confidence."]}, "run_times": {"this_property": ["HSE06 single point with band energies (24 atoms, 36 k-points, bands at 6 k-points, spin-polarised): 2.1 min on 16 vCPUs (AMD EPYC).", "r²SCAN single point with independent-particle optics, 2 runs (24 atoms, 144 k-points, spin-polarised): 2.0 min (1 k-point for the optics, 90 empty bands) and 22 min (111 empty bands) on 16 vCPUs (AMD EPYC).", "Together these used 6.9 vCPU-hours."]}}